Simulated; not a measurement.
{"formula": "Na2P2S6", "space_group": "P2_1/m", "property": "refractive index and optical absorption", "method": {"name": "r²SCAN by independent particles, moved to HSE06's gap, without excitons, local fields, phonons or spin–orbit coupling", "program": "dft", "known_error": "In our tests on 54 crystals with direct gaps over 1.2 eV, it missed the refractive index measured below the gap by 3% on average, while Abbe numbers were about a quarter too high, and absorption near the edge was often only half the measured."}, "notes": ["Local fields, which are strong in a molecule or a molecular ion, would lower the index most along its bonds, and can halve the birefringence.", "The onsets share the error of HSE06's gap. In our tests on 150 semiconductors to which it gave 1 to 4 eV, HSE06 missed the measured gap by 0.3 eV on average, and was up to about 1 eV too narrow in ionic ones.", "The remaining notes are on the crystal's structure and ground state.", "The gap in r²SCAN is typically 20 to 30% too narrow, by our tests."], "structure": {"cell": {"a": 6.742, "b": 7.89, "c": 9.062, "beta": 91.44}, "sites": [["Na", "4f", 0.1949, 0.0155, 0.3011], ["P", "2e", 0.7155, 0.25, 0.3754], ["P", "2e", 0.8344, 0.25, 0.0688], ["S", "2e", 0.1277, 0.25, 0.0571], ["S", "2e", 0.4578, 0.25, 0.4754], ["S", "2e", 0.6695, 0.25, 0.8871], ["S", "2e", 0.9554, 0.25, 0.5095], ["S", "4f", 0.2639, 0.5529, 0.7836]], "relaxed_in": "r²SCAN", "starting_structure": "a calculated one from the Materials Project"}, "values": {"refractive_index_at_long_wavelengths": 2.09, "electronic_permittivity": 4.36, "refractive_index_at_589_nm": 2.18, "refractive_index_at_589_nm_by_polarisation": {"along b": 2.03, "at 34° from a": 2.21, "at 33° from c": 2.28}, "birefringence_at_long_wavelengths": 0.217, "birefringence_at_589_nm": 0.254, "abbe_number": 16, "onset_of_direct_absorption_at_1_per_μm_eV": 3.25, "onset_above_band_gap_eV": 0.11, "onset_of_direct_absorption_at_10_per_μm_eV": 4.05, "direct_absorption_at_589_nm_per_μm": 0, "efficiency_of_an_ideal_solar_cell_0.5_μm_thick_by_direct_absorption_percent": 2.4}, "ground_state": {"method": "r²SCAN", "program": "dft", "energy_above_hull_meV_per_atom": 0, "magnetic_order": "none"}, "notes_on_the_results": {"notes": ["Every transition is moved up by 0.77 eV, which makes the least direct gap 3.20 eV, as in HSE06. The band gap in HSE06 is 3.15 eV, and without phonons nothing is absorbed between the two.", "The transition across r²SCAN's least direct gap, at Γ, is weak: its Kane energy 2|p|²/m is 0.09 eV, as a mean over polarisations. That is summed over the 2 transitions within about 0.03 eV of the lowest. The first transition at that point whose mean Kane energy is 1 eV or more lies 1.55 eV higher.", "Some polarisation reaches 1 per μm at 3.21 eV, and at 3.37 eV all of them do, a spread of 0.16 eV. The first polarisation lies along b and the last at 40° from c, 90° apart.", "Up to 10 eV, the mean ε₂, smoothed, has peaks of 3.9 at 5.3 eV, 4.6 at 6.4 eV, 9.0 at 8.7 eV and 9.5 at 9.3 eV.", "Sunlight (AM1.5G) offers 1.2 mA/cm² above the band gap of 3.15 eV, of which a film 500 nm thick on a mirror, with no reflection at its front, absorbs 0.9 by direct transitions. With only the radiative loss of a perfect absorber with that gap, a film's efficiency would be 2.4%."]}, "run_times": {"this_property": ["HSE06 single point with band energies (20 atoms, 24 k-points, bands at 7 k-points): 29 s on 32 vCPUs (AMD EPYC).", "r²SCAN single point with independent-particle optics, 2 runs (20 atoms, 36 k-points): 24 s (1 k-point for the optics, 35 empty bands) and 9.1 min (89 empty bands) on 4 vCPUs (AMD EPYC).", "Together these used 53 vCPU-minutes."]}}